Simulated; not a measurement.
{"formula": "V2O3", "space_group": "R-3c", "property": "the elastic constants, and the bulk, shear and Young's moduli, in a hybrid", "method": {"name": "small strains in a hybrid, starting from the crystal as relaxed in r²SCAN0", "program": "dft", "run_in": "r²SCAN0", "as_run": ["The DFT code strained the relaxed crystal in r²SCAN0. Its stresses aren't corrected for its coarse k-mesh, since r²SCAN may not hold this insulator's state."], "in_general": "The crystal is strained slightly along each independent direction, in the hybrid that relaxed it and its own magnetic order. Each cell's atoms are relaxed on a coarse k-mesh, and r²SCAN's change of stress on a fine one corrects for that, except in a magnetic or correlated insulator, or where a strain nearly closes r²SCAN's gap. The moduli are Hill's means at 0 K. The DFT code relaxes the crystal and each strained cell's atoms, and gives the stresses. Our own scripts combine them and fit the constants."}, "caution": "Some of these results are doubtful; see the notes after them.", "structure": {"cell": {"a": 5.021, "c": 13.764}, "sites": [["V", "12c", 0, 0, 0.1494], ["O", "18e", 0.3047, 0, 0.25]], "relaxed_in": "r²SCAN0", "starting_structure": "a measured one from the Crystallography Open Database"}, "values": {"bulk_modulus_in_GPa": 239, "shear_modulus_in_GPa": 104, "Young's_modulus_in_GPa": 272}, "notes_on_the_results": {"notes": ["The DFT code strained the relaxed crystal in r²SCAN0. Its stresses aren't corrected for its coarse k-mesh, since r²SCAN may not hold this insulator's state.", "Elastic constants in GPa (atoms relaxed under strains of about 1%, x along a and y in the plane of a and b, averaged over magnetic domains): C₁₁ = 380, C₁₂ = 170, C₁₃ = 172, C₃₃ = 365, C₄₄ = 106, C₁₄ = −2.5.", "A polycrystal, by Hill's mean: bulk modulus 239 GPa, shear modulus 104 GPa, Young's modulus 272 GPa, Poisson's ratio 0.31."]}, "run_times": {"this_calculation": ["r²SCAN0 relaxation in a fixed cell for the elastic constants, 9 runs (20 atoms, 75 k-points, spin-polarised): from 15 min (4 steps) to 63 min (8 steps) on 16 vCPUs, summing to 5.2 h."]}}